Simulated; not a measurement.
{"formula": "LaPuH2I4", "space_group": "P-6m2", "property": "effective masses", "method": {"name": "r²SCAN+rVV10 without spin–orbit coupling or phonons, as the bare bands' conductivity masses, averaged over each edge's carriers at 300 K", "program": "The DFT code and BoltzTraP2 26.3.1"}, "notes": ["A carrier's mass is the harmonic mean over directions.", "The distance to the next band is the least at one k-point, among the states within 0.1 eV of the edge.", "The masses are averaged over magnetic domains.", "A density-of-states mass is that of one band with both spins which would hold as many carriers.", "The moments are held in their order, which a real crystal may have lost at 300 K. Another order, even of nearly the same energy, can halve or double a heavy mass.", "Values are capped at 50 mₑ. A heavier mass is only rough, and the interpolation's noise can make it far too light.", "In reality an actinide's 5f bands are much changed by spin–orbit coupling and by correlation, which are left out, so the figures for any edge that is made of them are only a rough guide.", "Coordinates of k are in the reciprocal axes of the conventional cell.", "The remaining notes are on the crystal's structure and ground state.", "A partly filled 5f shell has several states in r²SCAN, and a calculation can end in one that is up to 0.1 eV per atom above the lowest, with another gap and another ranking of the magnetic orders.", "r²SCAN puts the filled 5f levels of plutonium too high and the empty ones too low, so the real gap may be much wider than r²SCAN's, as it was by 1.5 to 2 eV in our tests of three dioxides.", "With spin–orbit coupling a gap in r²SCAN+rVV10 is usually too narrow, so it needn't be nearer the real one than the gap without.", "r²SCAN+rVV10 can choose the wrong magnetic order, or give one to a crystal that really has none."], "caution": "Some of these results are doubtful; see the notes after them.", "values": {"electron_mass_mₑ": 10, "electron_masses_by_direction_mₑ": {"in the ab plane": 6.7, "along c": "over 50"}, "electron_density_of_states_mass_mₑ": 6.6, "effective_density_of_conduction_states_at_300_K_per_cm3": 4.2e+20, "conduction_bottom_at": "near k = (0.14, 0.14, 0)", "distance_to_the_next_conduction_band_of_its_spin_eV": 0.13, "distance_to_the_conduction_bottom_of_the_other_spin_eV": 1.49, "hole_mass_mₑ": 37, "hole_masses_by_direction_mₑ": {"in the ab plane": 25, "along c": "over 50"}, "hole_density_of_states_mass_mₑ": 10, "effective_density_of_valence_states_at_300_K_per_cm3": 8.4e+20, "valence_top_at": "A", "distance_to_the_next_valence_band_of_its_spin_eV": 0.15, "distance_to_the_valence_top_of_the_other_spin_eV": 1.28}, "structure": {"cell": {"a": 4.143, "c": 15.509}, "sites": [["La", "1a", 0, 0, 0], ["Pu", "1b", 0, 0, 0.5], ["H", "1c", "1/3", "2/3", 0], ["H", "1f", "2/3", "1/3", 0.5], ["I", "2h", "1/3", "2/3", 0.3631], ["I", "2i", "2/3", "1/3", 0.1424]], "relaxed_in": "r²SCAN+rVV10", "starting_structure": "a calculated one from the Open Quantum Materials Database"}, "ground_state": {"method": "r²SCAN+rVV10", "program": "dft", "energy_above_hull_meV_per_atom": 5, "magnetic_order": "ferromagnetic", "kind_of_order_is_decided_in_this_method": false}, "notes_on_the_results": {"notes": ["Electrons, whose edge lies at a point near k = (0.14, 0.14, 0): 6.68 mₑ in the ab plane and 2600 along c, with a harmonic mean of 10.0. Their density-of-states mass, that of one band with both spins which would hold as many carriers as all their valleys do, is 6.59 mₑ. At the edge's own wavevector, the next band of its spin lies 0.42 eV higher. Among the states within 0.1 eV of the edge, that vertical distance falls to about 0.13 eV. The other spin's edge lies about 1.49 eV higher.", "Holes, whose edge lies at A: 24.8 mₑ in the ab plane and 9900 along c, with a harmonic mean of 37.1. Their density-of-states mass, that of one band with both spins which would hold as many carriers as all their valleys do, is 10.4 mₑ. At the edge's own wavevector, the next band of its spin lies 0.15 eV lower. Among the states within 0.1 eV of the edge, that vertical distance is no smaller. The other spin's edge lies about 1.28 eV lower.", "HSE06 puts the conduction bottom near k = (0.14, 0.12, 0.06), so the electrons' masses may differ from these.", "HSE06 puts the valence top at Γ, so the holes' masses may differ from these.", "The gap of these bands, 0.60 eV, is well under HSE06's, 2.69, so their edges may be other states than the real ones, or have other shapes.", "The remaining notes are on the crystal's structure and ground state.", "The ground state's moments on plutonium are the spins alone, without the orbital moments that spin–orbit coupling brings. The real moments on plutonium, and their order, may be quite different, or they may vanish.", "The magnetic order is undecided, since the lowest states are too close to rank with confidence.", "A distortion to a lower symmetry shifts atoms by up to 0.02 Å, which is averaged out in the structure that is given."], "on_the_method": {"known_error": "We have no test on magnets or on bands as narrow as its electrons' and holes', whose masses depend strongly on the functional, and whose real carriers often hop as small polarons."}}, "run_times": {"this_property": ["r²SCAN+rVV10 single point with band energies, 5 runs (8 atoms, 192 k-points, spin-polarised): from 80 s (bands at 1 k-point) to 5.0 min (bands at 122 k-points) on 16 vCPUs, summing to 18 min.", "BoltzTraP2, band interpolation and Boltzmann transport (8 atoms, 5 bands, 144 irreducible k-points): 6 s on 4 vCPUs (AMD EPYC).", "Together these used 4.8 vCPU-hours."]}}